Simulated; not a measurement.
{"material": "amorphous Al₀.₇Hf₀.₃O₁N₀.₄₃ on 4H-SiC", "family": "amorphous insulators on GaN and silicon carbide", "design": {"channel": "4H-SiC", "host": "Al", "guest": "Hf", "share": 0.3, "nitrogen": 0.3}, "what": "one cell of amorphous Al₀.₇Hf₀.₃O₁N₀.₄₃", "formula": "Al35Hf15N21O51", "method": "Quenched from the melt with the learned potential PET-MAD, which also gave the vibrations, and relaxed with its cell in r²SCAN (our DFT code). The gap with vibrations is from one snapshot, so its difference from the gap at rest is noisy. A gap is at Γ. It passes over one filled level for every 20 anions, and up to as many empty ones that are spread over fewer than ten atoms. Our DFT code is version 0.2.0, and VASP is version 6.6.1, in our patched build r10. PET-MAD gives forces in two ways, as the gradient of its energy and by a quicker direct prediction, which needn't agree with it. This cell was quenched with the gradient, and the glasses in the method's own check against measurements with the direct forces. The optical permittivity is from r²SCAN in VASP.", "check_against_measurements": {"summary": "Barriers for holes were compared with 18 photoemission values from three groups, mostly of simple oxides on GaN. A change of insulator within one group's values was 0.63 eV off, against 1.03 eV for predicting no change, but among the metal oxides alone it was hardly better than predicting no change. Barriers for electrons failed the same check (1.6 eV off, no better than no change), and oxynitrides, the interface's own dipole and the other properties are unchecked.", "properties": {"barrier for holes": {"bar": "missed, with an error in a change of 0.63 eV, where 0.5 was allowed and predicting no change gives 1.03", "least_change_taken_as_resolved": "0.65 eV"}}, "failed": {"barrier for electrons": "an error in a change of 1.63 eV, against a bar of 0.50 and 1.60 for predicting no change"}}, "known_limit": "Against 12 measured cases on GaN and SiC, ten of this method's conduction edges were within about 0.8 eV, as often high as low. MgO's was about 3 eV too low, and that of an oxide of Al and Ti 1.5 eV too high. So a change in the barrier for electrons between insulators was no better than predicting none.", "caveats": ["By our own rule, a cell is partly crystallised if its cations' strongest Bragg peak is over half a perfect crystal's. Glassy ones have 0.15 to 0.4 of it, and some lie between.", "The hybrid's gaps of these glasses can miss those of real films by about 2 eV either way. Silica's is 9.9 eV against a measured 8.9 (Afanas'ev and Stesmans, 2000), and MgO's barriers on GaN are 2.3 eV for holes and 0.1 for electrons, against a measured 1.2 and 2.8 (Supardan and colleagues, 2019)."], "quench_ps": 13.8, "partly_crystallised": false, "density_g_cm3": 5.461, "optical_permittivity_zz": 3.891, "gap_ev": {"r2scan": 3.674, "hse06": 4.562, "dielectric_dependent_pbe0": 5.368, "dielectric_dependent_pbe0_with_vibrations": 5.175}, "cations": {"Al": {"anions_around": 4.286, "median_bond_angstrom": 1.838}, "Hf": {"anions_around": 6.267, "median_bond_angstrom": 2.153}}, "largest_force_left_ev_angstrom": 0.039, "structure_from_learned_potential": {"lattice_angstrom": [[11.313, 0.0, 0.0], [0.0, 11.313, 0.0], [0.0, 0.0, 11.313]], "sites_fractional": [["O", 0.8989, 0.594, 0.859], ["O", 0.1039, 0.4036, 0.3531], ["O", 0.6333, 0.2269, 0.6544], ["O", 0.5637, 0.9541, 0.2436], ["Al", 0.5343, 0.6603, 0.0116], ["O", 0.2697, 0.6149, 0.695], ["Al", 0.7504, 0.1517, 0.9616], ["O", 0.3857, 0.2221, 0.3036], ["Al", 0.2351, 0.7707, 0.7233], ["N", 0.3815, 0.5823, 0.4348], ["O", 0.695, 0.6013, 0.7365], ["O", 0.8819, 0.1786, 0.2784], ["Al", 0.63, 0.7301, 0.6768], ["N", 0.2705, 0.8191, 0.5645], ["Al", 0.0638, 0.409, 0.9899], ["O", 0.8666, 0.1774, 0.8475], ["Al", 0.1761, 0.3172, 0.6016], ["Al", 0.5909, 0.9369, 0.0796], ["Al", 0.4708, 0.8242, 0.8363], ["Al", 0.4271, 0.8561, 0.5896], ["Hf", 0.5698, 0.0649, 0.5609], ["Hf", 0.2795, 0.5353, 0.0426], ["Hf", 0.9915, 0.5315, 0.4622], ["Al", 0.1621, 0.35, 0.1972], ["O", 0.9224, 0.5948, 0.1277], ["Al", 0.3347, 0.0428, 0.0151], ["Hf", 0.9927, 0.2587, 0.4259], ["O", 0.6484, 0.1441, 0.4272], ["Al", 0.4401, 0.4548, 0.5133], ["O", 0.14, 0.8054, 0.303], ["O", 0.6987, 0.2893, 0.9975], ["Al", 0.5067, 0.067, 0.8378], ["O", 0.2316, 0.71, 0.0753], ["N", 0.036, 0.823, 0.9651], ["Hf", 0.749, 0.6632, 0.1416], ["O", 0.8584, 0.9496, 0.8842], ["Al", 0.2596, 0.7973, 0.1993], ["Al", 0.412, 0.5745, 0.7647], ["N", 0.6489, 0.8089, 0.8196], ["N", 0.5031, 0.447, 0.6661], ["O", 0.9881, 0.1079, 0.0302], ["O", 0.7911, 0.3793, 0.7234], ["Al", 0.747, 0.6617, 0.8773], ["Al", 0.1951, 0.8332, 0.9825], ["N", 0.7971, 0.9398, 0.4032], ["O", 0.9105, 0.6648, 0.3778], ["O", 0.8818, 0.8512, 0.6796], ["N", 0.9989, 0.351, 0.1263], ["O", 0.6016, 0.7819, 0.079], ["O", 0.0152, 0.3552, 0.8536], ["N", 0.1336, 0.1828, 0.2477], ["Al", 0.4198, 0.9314, 0.329], ["Hf", 0.3103, 0.2876, 0.8983], ["O", 0.7461, 0.4983, 0.532], ["O", 0.2283, 0.1184, 0.9227], ["O", 0.389, 0.7881, 0.279], ["N", 0.6648, 0.5694, 0.9929], ["O", 0.0846, 0.7853, 0.735], ["N", 0.5422, 0.4038, 0.3918], ["Hf", 0.655, 0.8182, 0.36], ["Hf", 0.7298, 0.0812, 0.2702], ["Al", 0.7981, 0.9046, 0.559], ["Hf", 0.9435, 0.4673, 0.734], ["N", 0.5095, 0.9212, 0.4651], ["Hf", 0.8874, 0.9145, 0.0618], ["O", 0.747, 0.4582, 0.1852], ["Al", 0.4683, 0.2555, 0.1629], ["O", 0.0009, 0.9626, 0.2078], ["O", 0.2898, 0.8372, 0.8512], ["N", 0.2645, 0.999, 0.3571], ["O", 0.1566, 0.2025, 0.4897], ["N", 0.4714, 0.963, 0.9576], ["N", 0.2122, 0.355, 0.0334], ["O", 0.8865, 0.4171, 0.354], ["Hf", 0.4541, 0.5463, 0.2712], ["O", 0.7286, 0.0137, 0.6496], ["Al", 0.6523, 0.4187, 0.0589], ["Al", 0.978, 0.6642, 0.9835], ["Al", 0.2387, 0.4861, 0.389], ["Al", 0.7305, 0.9425, 0.8023], ["O", 0.8254, 0.7473, 0.9946], ["N", 0.6338, 0.6395, 0.303], ["O", 0.102, 0.5588, 0.9755], ["Al", 0.5272, 0.2418, 0.3821], ["Al", 0.9902, 0.1911, 0.1617], ["N", 0.4693, 0.7284, 0.6747], ["Al", 0.2871, 0.6566, 0.5392], ["O", 0.661, 0.0805, 0.8482], ["O", 0.0315, 0.857, 0.4944], ["Al", 0.9029, 0.4528, 0.195], ["O", 0.4507, 0.2027, 0.5367], ["O", 0.4032, 0.1848, 0.0444], ["O", 0.6961, 0.7824, 0.5425], ["Al", 0.4908, 0.283, 0.6726], ["Hf", 0.0569, 0.1598, 0.8711], ["O", 0.2901, 0.3925, 0.519], ["Al", 0.1541, 0.013, 0.2179], ["O", 0.4303, 0.6121, 0.1105], ["N", 0.2457, 0.9405, 0.1044], ["Hf", 0.8003, 0.1978, 0.6883], ["O", 0.445, 0.6745, 0.8895], ["O", 0.1549, 0.6016, 0.4652], ["Hf", 0.7027, 0.484, 0.3687], ["O", 0.4499, 0.2087, 0.8023], ["Al", 0.2515, 0.1614, 0.3678], ["O", 0.8933, 0.179, 0.5437], ["O", 0.4753, 0.9777, 0.7043], ["O", 0.5124, 0.4018, 0.1344], ["Al", 0.6719, 0.4683, 0.6635], ["N", 0.7343, 0.0353, 0.0834], ["N", 0.2803, 0.4733, 0.2282], ["Al", 0.1831, 0.8771, 0.4407], ["Al", 0.9934, 0.7641, 0.6154], ["O", 0.2098, 0.2773, 0.7484], ["O", 0.3577, 0.4669, 0.8818], ["O", 0.9616, 0.6137, 0.6188], ["Hf", 0.9414, 0.8334, 0.3276], ["O", 0.5969, 0.2025, 0.2335], ["N", 0.8, 0.824, 0.212], ["N", 0.0238, 0.384, 0.5824], ["O", 0.0495, 0.0278, 0.7694], ["Al", 0.9907, 0.8905, 0.8157]]}, "structure_after_r2scan": {"lattice_angstrom": [[11.31, -0.059, 0.159], [-0.059, 11.205, 0.089], [0.159, 0.089, 11.356]], "sites_fractional": [["O", 0.9008, 0.5974, 0.8593], ["O", 0.101, 0.4026, 0.3576], ["O", 0.6343, 0.2269, 0.6482], ["O", 0.5636, 0.9522, 0.2427], ["Al", 0.5374, 0.6633, 0.0092], ["O", 0.2665, 0.6137, 0.6994], ["Al", 0.7596, 0.1532, 0.9557], ["O", 0.3841, 0.2227, 0.3047], ["Al", 0.2303, 0.7695, 0.7267], ["N", 0.3764, 0.5837, 0.4392], ["O", 0.6958, 0.6011, 0.7376], ["O", 0.8815, 0.1767, 0.2735], ["Al", 0.6312, 0.7313, 0.6801], ["N", 0.2673, 0.8166, 0.5667], ["Al", 0.0696, 0.4124, 0.9918], ["O", 0.8747, 0.1779, 0.8355], ["Al", 0.169, 0.3105, 0.6032], ["Al", 0.5923, 0.9381, 0.0773], ["Al", 0.4688, 0.8264, 0.8353], ["Al", 0.4251, 0.8525, 0.5907], ["Hf", 0.5719, 0.0637, 0.5594], ["Hf", 0.2865, 0.5395, 0.0408], ["Hf", 0.9827, 0.5254, 0.4663], ["Al", 0.1631, 0.3534, 0.1992], ["O", 0.9237, 0.5971, 0.1263], ["Al", 0.3369, 0.0437, 0.0155], ["Hf", 0.9913, 0.2516, 0.4166], ["O", 0.6465, 0.1454, 0.422], ["Al", 0.435, 0.454, 0.5145], ["O", 0.1388, 0.8029, 0.3064], ["O", 0.7099, 0.292, 0.995], ["Al", 0.514, 0.0678, 0.8366], ["O", 0.2322, 0.711, 0.0783], ["N", 0.0394, 0.8272, 0.9659], ["Hf", 0.7486, 0.6644, 0.1402], ["O", 0.862, 0.9525, 0.8828], ["Al", 0.2595, 0.7952, 0.2019], ["Al", 0.412, 0.5775, 0.7635], ["N", 0.6501, 0.8089, 0.8214], ["N", 0.5021, 0.4479, 0.6634], ["O", 0.9863, 0.1129, 0.0257], ["O", 0.7858, 0.3801, 0.7269], ["Al", 0.7496, 0.6643, 0.8766], ["Al", 0.1974, 0.8355, 0.9856], ["N", 0.7975, 0.9405, 0.4001], ["O", 0.9067, 0.659, 0.3748], ["O", 0.8767, 0.8539, 0.6818], ["N", 0.0039, 0.3543, 0.1303], ["O", 0.6052, 0.7829, 0.0786], ["O", 0.0162, 0.3591, 0.8604], ["N", 0.1314, 0.1816, 0.251], ["Al", 0.4195, 0.9272, 0.3306], ["Hf", 0.312, 0.2876, 0.9001], ["O", 0.7473, 0.4964, 0.5295], ["O", 0.2287, 0.1176, 0.9269], ["O", 0.3872, 0.783, 0.2813], ["N", 0.6669, 0.5708, 0.9929], ["O", 0.0791, 0.7823, 0.736], ["N", 0.5381, 0.4067, 0.3913], ["Hf", 0.6559, 0.8188, 0.3623], ["Hf", 0.7274, 0.0833, 0.2649], ["Al", 0.801, 0.9073, 0.556], ["Hf", 0.9404, 0.4645, 0.7403], ["N", 0.5079, 0.9194, 0.465], ["Hf", 0.8889, 0.9175, 0.0611], ["O", 0.7474, 0.4587, 0.1858], ["Al", 0.4668, 0.2572, 0.1628], ["O", 0.0044, 0.9615, 0.2054], ["O", 0.2886, 0.8378, 0.8501], ["N", 0.2638, 0.9963, 0.3571], ["O", 0.1527, 0.1975, 0.4908], ["N", 0.473, 0.9634, 0.9576], ["N", 0.2168, 0.3581, 0.0364], ["O", 0.8833, 0.4107, 0.3545], ["Hf", 0.452, 0.5551, 0.2748], ["O", 0.7291, 0.015, 0.6455], ["Al", 0.6557, 0.4184, 0.0587], ["Al", 0.9802, 0.6659, 0.9821], ["Al", 0.235, 0.4857, 0.3915], ["Al", 0.7388, 0.9414, 0.7972], ["O", 0.828, 0.7502, 0.9929], ["N", 0.633, 0.6405, 0.3045], ["O", 0.1073, 0.5636, 0.9732], ["Al", 0.5246, 0.2424, 0.3808], ["Al", 0.9926, 0.1913, 0.1577], ["N", 0.47, 0.7286, 0.6807], ["Al", 0.2762, 0.6518, 0.5428], ["O", 0.6686, 0.0832, 0.8439], ["O", 0.025, 0.8546, 0.4953], ["Al", 0.9037, 0.454, 0.1967], ["O", 0.4515, 0.2009, 0.5372], ["O", 0.4031, 0.1865, 0.0455], ["O", 0.6967, 0.7835, 0.5439], ["Al", 0.4923, 0.282, 0.6701], ["Hf", 0.0636, 0.1621, 0.8624], ["O", 0.2849, 0.3899, 0.5219], ["Al", 0.1557, 0.012, 0.2203], ["O", 0.433, 0.6163, 0.1121], ["N", 0.2486, 0.9397, 0.1075], ["Hf", 0.8018, 0.2009, 0.6822], ["O", 0.441, 0.6743, 0.8942], ["O", 0.1479, 0.5979, 0.4697], ["Hf", 0.7008, 0.4828, 0.3685], ["O", 0.4516, 0.2082, 0.8026], ["Al", 0.2492, 0.1594, 0.3692], ["O", 0.8899, 0.1711, 0.5349], ["O", 0.4781, 0.9757, 0.7067], ["O", 0.5125, 0.4031, 0.1298], ["Al", 0.6714, 0.4696, 0.663], ["N", 0.7349, 0.037, 0.0794], ["N", 0.2794, 0.4771, 0.2308], ["Al", 0.1795, 0.874, 0.4433], ["Al", 0.9867, 0.7624, 0.6202], ["O", 0.2037, 0.2712, 0.7518], ["O", 0.3606, 0.4656, 0.8787], ["O", 0.9536, 0.6112, 0.6204], ["Hf", 0.9412, 0.8302, 0.3253], ["O", 0.5951, 0.2044, 0.2304], ["N", 0.8013, 0.8253, 0.2113], ["N", 0.0164, 0.3773, 0.5894], ["O", 0.0599, 0.0274, 0.7649], ["Al", 0.9952, 0.8932, 0.8178]]}, "run_times": ["r²SCAN and HSE06 on the channel's crystal in our DFT code (8 atoms): 8 s on 16 vCPUs (Intel Xeon).", "melt and quench of the insulator on the channel with PET-MAD, 10 runs (293 atoms): 1,330 to 4,044 s each on 16 vCPUs (AMD EPYC).", "r²SCAN relaxation of the stack in our DFT code, 10 runs (389 atoms): 214 to 770 s each on 16 vCPUs (AMD EPYC, Intel Xeon).", "melt, quench and vibrations of the glass with PET-MAD, on its energy's gradient, 6 runs (122 atoms): 3,407 to 4,444 s each on 4 vCPUs (AMD EPYC).", "r²SCAN relaxation of the glass in our DFT code, 6 runs (122 atoms): 259 to 600 s each on 16 vCPUs (AMD EPYC, Intel Xeon).", "levels of the glass in our DFT code, once with HSE06 and twice with dielectric-dependent PBE0, 6 runs (122 atoms): 296 to 599 s each on 16 vCPUs (AMD EPYC, Intel Xeon)."]}